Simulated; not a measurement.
{"formula": "Hf2SnN", "space_group": "P6_3/mmc", "property": "optical response and colour of a metal", "method": {"name": "r²SCAN", "program": "dft", "known_error": "In our tests on 21 metals, its reflectance near 633 nm missed the measured one by 4 percentage points in the median, but by 19 to 28 in copper, TiN and AuAl₂, and in an earlier test by 38 in VN."}, "notes": ["The spectrum is that of independent particles, without local fields or spin–orbit coupling. The free electrons' damping isn't calculated, but taken as 0.1 eV. The transitions between bands are smeared by 0.1 eV, and their lifetimes, which would smooth peaks and dips, are left out.", "A reflectance is a flat surface's at normal incidence, and the colour is that of its mirror reflection in daylight. They and ε are means over polarisations. The film is free-standing and has that mean ε, and the sunlight is AM1.5G. The sphere is far smaller than the wavelength, and a value for a range is a mean over photon energy. The dip is the lowest clear local minimum from 390 to 750 nm, and its place is only rough.", "The lowest plasmon is taken as the first energy at which ε₁ rises through zero with an ε₂ under 2, or under 5 if that zero is sharp. The strongest peak of energy loss can lie far higher. Over 8 eV ε₁ often grazes zero, so the plasmon can be many eV wide, and another zero could have counted. Its energy hasn't been tested against measurement."], "values": {"unscreened_plasma_energy_of_free_electrons_eV": 5.7, "least_unscreened_plasma_energy_over_polarisations_eV": 3.79, "polarisation_of_plasmon_and_onset": "across c", "lowest_plasmon_eV": 16.58, "interband_onset_eV": null, "reflectance_percent": {"450 nm": 57, "550 nm": 56, "633 nm": 50, "650 nm": 51}, "permittivity_at_633_nm": {"ε1": 3.1, "ε2": 17}, "dip_in_reflectance": {"wavelength_nm": 620, "reflectance_percent": 49}, "interband_ε2": {"0.5 eV": 30, "0.75 eV": 38, "1 eV": 41, "1.25 eV": 27, "1.5 eV": 18, "2 eV": 17, "3 eV": 15, "5 eV": 9.4}, "colour_CIELAB": {"L*": 79, "a*": -4, "b*": -2, "C*": 4}, "sunlight_absorbed_by_an_opaque_piece_percent": 38, "daylight_through_a_10_nm_film_percent": 21, "width_of_hyperbolic_range_eV": 0.0, "absorption_of_a_small_sphere_in_water_um2_per_um3": {"400 to 700 nm": 14, "700 to 1350 nm": 5.2}, "mean_interband_ε2_from_800_to_2500_nm": 32}, "structure": {"cell": {"a": 3.252, "c": 14.503}, "sites": [["Hf", "4f", "1/3", "2/3", 0.5861], ["Sn", "2c", "1/3", "2/3", 0.25], ["N", "2a", 0, 0, 0]], "relaxed_in": "r²SCAN", "starting_structure": "a calculated one, made by putting other elements into a structure from the Materials Project or the Crystallography Open Database and relaxing it with the learned potential PET-OMat"}, "ground_state": {"method": "r²SCAN", "program": "dft", "energy_above_hull_meV_per_atom": 65, "magnetic_order": "none"}, "notes_on_the_results": {"notes": ["The free electrons' plasma energy is 5.70 eV (6.5 across c and 3.8 along c). The plasmon is given for light polarised across c, where the crystal conducts best. That polarisation's ε₁ first rises through zero at 1.98 eV, but with an ε₂ of 15 that is too damped to count as a plasmon. The lowest zero that is sharp, or has little loss, is the plasmon at 16.58 eV.", "Up to 8 eV, the mean ε₂ of the transitions between bands has local peaks of 41 at 0.9 eV, 23 at 2.2 eV, 10 at 4.9 eV and 8.3 at 7.6 eV. For light polarised across c, the ε₂ of the transitions between bands is already over 1 at 0.3 eV, the lowest energy that is looked at, so no onset is given. A clear window, in which it stays under 1 just above the plasmon, is looked for only where the plasmon lies under 5 eV.", "At 633 nm, by axis, ε is −0.91 + 15i across c and 11 + 21i along c.", "Between 0.5 and 5 eV, a small sphere of it in water absorbs with its most prominent peak at 4.60 eV, where its cross-section for each volume is 60 μm² per μm³ and ε is −2.2 + 6.6i for the polarisation that absorbs most. The sphere's plasmon needs ε₁ near −3.5 and a small ε₂.", "From 3.96 eV to 4.90 eV, ε₁ is negative for one polarisation and positive for another, and that is the widest of several such stretches. But to count as hyperbolic it has to be larger in size than ε₂ in both, and no such range is 0.05 eV wide. Within that stretch it comes nearest at 4.58 eV, where ε is −2.4 + 6.7i across c and 3.1 + 8.7i along c."]}, "run_times": {"this_property": ["r²SCAN single point with independent-particle optics (8 atoms, 507 k-points, 133 bands, k·p interpolation between the k-points): 2.0 min on 4 vCPUs (Intel Xeon)."]}}